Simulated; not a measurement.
{"formula": "Ca3Au4Zn2", "space_group": "C2/m", "property": "plasma frequency and Fermi velocity", "method": {"name": "r²SCAN", "program": "The DFT code and BoltzTraP2 26.3.1", "known_error": "In our tests on 28 metals, its plasma frequencies missed the measured ones by 13% in the median and were mostly too high, most of all in the magnets Fe and FeSn, at 1.7 and 2.6 times the measured."}, "notes": ["BoltzTraP2 interpolated the bands from 2235 irreducible k-points. The sums over the Fermi surface are at 300 K, without spin–orbit coupling. The plasma frequency is Drude's, unscreened. All electrons are taken to have one mean free path λ, which isn't calculated. Correlations that make electrons heavier are left out."], "structure": {"cell": {"a": 10.801, "b": 4.531, "c": 8.741, "beta": 112.93}, "sites": [["Ca", "2a", 0, 0, 0], ["Ca", "4i", 0.359, 0, 0.3101], ["Au", "4i", 0.0876, 0, 0.4112], ["Au", "4i", 0.281, 0, 0.9264], ["Zn", "4i", 0.3393, 0, 0.6684]], "relaxed_in": "r²SCAN", "starting_structure": "a calculated one from the Open Quantum Materials Database"}, "values": {"plasma_frequency_eV": 4.87, "rms_fermi_velocity_1e5_m_per_s": 6.51, "resistivity_times_mean_free_path_1e-16_ohm_m2": 14.7, "lowest_plasma_frequency_eV": 3.92, "highest_plasma_frequency_eV": 5.69, "resistivity_times_mean_free_path_along_best_axis_1e-16_ohm_m2": 11.1, "resistivity_times_mean_free_path_along_worst_axis_1e-16_ohm_m2": 20.9}, "ground_state": {"method": "r²SCAN", "program": "dft", "energy_above_hull_meV_per_atom": 2, "magnetic_order": "none"}, "notes_on_the_results": {"notes": ["The plasma frequency is 5.69 eV along b, 4.85 at 8° from [10−1] and 3.92 at 5° from [101], with a root mean square of 4.87. On their own k-mesh, these sums have 0.47 states per eV and atom at the Fermi level.", "The resistivity times λ is 11.1 × 10⁻¹⁶ Ω m² along b, 15.2 at 8° from [10−1] and 20.9 at 5° from [101], with a harmonic mean of 14.7."]}, "run_times": {"this_property": ["r²SCAN single point with band energies, 8 runs (9 atoms, 240 k-points): from 14 s (bands at 116 k-points) to 30 s (bands at 852 k-points) on 16 vCPUs (AMD EPYC), summing to 3.2 min.", "BoltzTraP2, band interpolation and Boltzmann transport, 4 runs (9 atoms, 6 bands): from 7 s (116 irreducible k-points) to 27 s (2,235 irreducible k-points) on 4 vCPUs, summing to 52 s.", "Together these used 55 vCPU-minutes."]}}